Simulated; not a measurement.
{"formula": "NiPd4Cu5", "space_group": "P4/mmm", "property": "orbital make-up of the electronic states", "method": {"name": "r²SCAN, with Löwdin's projections of the states", "program": "our DFT code", "known_error": "In our tests on 61 crystals, our DFT code and VASP agreed within 0.05 eV on a centre and 1 point on a share nine times in ten, but another choice of orbitals often changes a share by 10 to 60% of itself, and typically moves a centre by 0.1 eV, or by 0.3 for an early metal's d and 0.7 for a metal's p."}, "notes": ["Our DFT code projects the states on free atoms' orbitals, made orthogonal by Löwdin's method, and our own script averages over energy, so counts and shares are approximate.", "A shell's centre is the mean energy of the middle 80% of its filled states, over all its element's atoms, and its marks are the means around their 10% and 90% points. Its count includes its share of the bonds, so a formally empty shell has one too.", "Energies are from the Fermi level, and states are counted down to −12 eV. A shell may have gaps between its marks, so its centre is a mean and needn't be a level. Weight in a distant band can pull a mark far out, and the centre too.", "Densities of states are of both spins, and are converged to about 5%, except beside narrow peaks and in dips. Those at the Fermi level are averaged over about 0.1 eV, so beside a steep edge they take in its tail.", "The rest of the states lies in shells that aren't named, such as most elements' outer s, or in no orbital, as between the atoms. Most metals' empty p shells aren't projected on, so their neighbours' counts and shares take in part of that weight.", "The remaining notes are on the crystal's structure and ground state.", "r²SCAN can give a metal moments that are too large, or that the real one lacks, and can choose the wrong order."], "caution": "The crystal's structure or ground state is in some doubt; see the notes after the results.", "values": {"filled_shells": {"Ni 3d": {"electrons_per_atom": 8.9, "centre_eV": -1.79, "lower_mark_eV": -3.9, "upper_mark_eV": -0.5}, "Pd 4d": {"electrons_per_atom": 9.5, "centre_eV": -2.53, "lower_mark_eV": -4.5, "upper_mark_eV": -0.6}, "Cu 3d": {"electrons_per_atom": 9.8, "centre_eV": -2.22, "lower_mark_eV": -3.9, "upper_mark_eV": -0.8}}, "states_at_the_fermi_level_per_eV_per_atom": 0.55, "mean_states_per_eV_per_atom_in_ranges_from_the_fermi_level": {"−1.5 to 0 eV": 2.33, "−0.3 to 0 eV": 0.98, "0 to 0.3 eV": 0.42, "0 to 1.5 eV": 0.28}, "shares_at_the_fermi_level_percent": {"Ni 3d": 36, "Pd 4d": 25, "Cu 3d": 21, "the rest": 18}, "states_at_the_fermi_level_per_eV_per_atom_of_its_element": {"Ni 3d": 1.99, "Pd 4d": 0.35, "Cu 3d": 0.23}}, "structure": {"cell": {"a": 2.951, "c": 14.696}, "sites": [["Ni", "1a", 0, 0, 0], ["Pd", "2g", 0, 0, 0.1897], ["Pd", "2g", 0, 0, 0.3967], ["Cu", "1d", 0.5, 0.5, 0.5], ["Cu", "2h", 0.5, 0.5, 0.087], ["Cu", "2h", 0.5, 0.5, 0.2938]], "relaxed_in": "r²SCAN", "starting_structure": "a calculated one from the Alexandria database"}, "ground_state": {"method": "r²SCAN", "program": "our DFT code", "energy_above_hull_meV_per_atom": 35, "magnetic_order": "ferromagnetic", "kind_of_order_is_decided_in_this_method": false}, "notes_on_the_results": {"notes": ["Within 1.5 eV of the Fermi level the density of states, per eV and atom and averaged over about 0.1 eV, is highest (4.16) at −1.35 eV. It stays above half of that from −1.73 to −0.93 eV, which reaches beyond those 1.5 eV. Within 1.5 eV of the Fermi level it is lowest (0.21) at +0.75 eV.", "The remaining notes are on the crystal's structure and ground state.", "The magnetic order is undecided, since the lowest states are too close to rank with confidence."]}, "run_times": {"this_property": ["Our DFT code, r²SCAN single point with density of states (10 atoms, 432 k-points, 2,420-point k-mesh for the density of states, spin-polarised): 62 s on 16 vCPUs (AMD EPYC)."]}}